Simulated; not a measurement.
{"formula": "YbTi(PO4)2", "space_group": "C2/m", "property": "magnetic ground state among collinear orders", "method": {"name": "r²SCAN+U (U = 1.4 eV on Ti)", "program": "dft", "known_error": "On oxides and halides with a U in our tests, it told rightly whether a magnet has a net moment or is an antiferromagnet in 158 of 184, missed measured ordered moments by 0.3 μB on average, and gave an order to 10 of 11 that really have none."}, "notes": ["The moments are spins alone, and a site's is that within a sphere whose radius is about 0.4 of its atom's shortest bond.", "The polarisation is averaged over about 0.1 eV, and is negative since it favours the spin of the negative moments.", "r²SCAN binds trivalent Yb too weakly, by about 0.6 eV for each Yb atom beyond its usual error, and divalent YbCl₂ by 0.4, in our tests against measurement. It also puts Yb's filled 4f levels too high, which narrows the gap of a compound of divalent Yb or closes it."], "caution": "Some of these results are doubtful; see the notes after them.", "structure": {"cell": {"a": 7.967, "b": 5.296, "c": 6.867, "beta": 91.84}, "sites": [["Yb", "2a", 0, 0, 0], ["Ti", "2c", 0, 0, 0.5], ["P", "4i", 0.3599, 0, 0.7339], ["O", "4i", 0.237, 0, 0.5587], ["O", "4i", 0.2773, 0, 0.9289], ["O", "8j", 0.0291, 0.2586, 0.2787]], "relaxed_in": "r²SCAN+U (U = 1.4 eV on Ti)", "starting_structure": "a calculated one from the Alexandria database"}, "values": {"magnetic_order": "ferrimagnetic", "kind_of_order_is_decided_in_this_method": false, "net_moment_μB_per_formula_unit": 0.0, "site_moments_μB": {"Yb": 0.61, "Ti": -0.45}, "spin_polarisation_at_fermi_level_percent": -100, "whole_band_gap_of_the_insulating_spin_eV": 3.16, "list_of_orders": [{"order": "spins opposed in all of the Ti–Ti pairs at 4.78 Å, none at 6.89 Å and all of the Ti–Yb pairs at 3.45 Å", "energy_meV_per_magnetic_atom": -16.1}, {"order": "the ground state's order (spins opposed in none of the Ti–Ti pairs at 4.78 Å, none at 6.89 Å and all of the Ti–Yb pairs at 3.45 Å)", "energy_meV_per_magnetic_atom": -16.0}, {"order": "spins opposed in half of the Ti–Ti pairs at 4.78 Å, none at 6.89 Å and all of the Ti–Yb pairs at 3.45 Å", "energy_meV_per_magnetic_atom": -11.7}, {"order": "parallel spins", "energy_meV_per_magnetic_atom": 0}]}, "ground_state": {"method": "r²SCAN+U", "program": "dft", "energy_above_hull_meV_per_atom": 14}, "notes_on_the_results": {"notes": ["Another order lies about as low in the rougher runs, and the net moment is small, so the kind of order isn't decided.", "By their coarse meshes of k-points, the list's energies can be several meV off.", "Spins are opposed in all of the Ti–Yb pairs at 3.43 Å and in none of the Ti–Ti pairs at 4.78 Å.", "This is the lowest state found from ten collinear starts. The list's distances and energies, per Yb or Ti atom, are from rougher runs with fewer k-points, on the structure relaxed from parallel spins. With the two compared states relaxed and with the full k-points, this state lies 13.5 meV per Yb or Ti atom below the state that parallel spins led to. The order that is lowest in the list ends 1.0 meV per Yb or Ti atom above this one. The list leaves out further states, from −8.5 up.", "The electrons with a U may settle in several states, and this is the lowest that a search found in this cell.", "The ground state's Fermi level lies about 0.3 eV above a gap of about 0.3 eV, with 1 electron between them for every 12 atoms, and about 0.3 eV below a gap of about 1.2 eV, with 1 hole between them for every 12 atoms. It is a half-metal, with its gap in the spin of the positive moments.", "Its bands and formation energy have no values with spin–orbit coupling, since the further runs for that didn't find the crystal's magnetic state again.", "The sizes of their spin moments in μB with the coupling, and in brackets without it, are: Yb 0.52 (0.61), Ti 0.47 (0.45), net 0.11 (1.23) per formula unit.", "The crystal comes out as a metal with its U, which suits insulators: a U favours moments, and an order of charges or orbitals that would open a gap can be missed."]}}